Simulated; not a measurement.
{"material": "amorphous SiO₂/largely crystalline HfO₂ with an oxide layer of 75% Ti and 25% Ho", "family": "dipole layers between amorphous silica and largely crystalline hafnia", "design": {"dopant": "Ho", "codopant": "Ti", "share": 75}, "added_cations_1e14_per_cm2": {"Ho": 1.81, "Ti": 5.44}, "method": "Learned potentials made this structure. NEP89 quenched the two films, and PET-MAD relaxed them, and then, with every mass set to 25 u, melted the middle of the stack at 5000 K, held it at 3200 K for 4.5 ps, cooled it to 1400 K in 9 ps and then to 100 K, and relaxed it. r²SCAN in our DFT code at 500 eV (PAW, Γ point, dipole correction) then relaxed it for up to 12 steps, towards 0.12 eV/Å. Atoms tagged 0 stayed where the potentials put them, and those tagged 2 moved as one body. The undoped stacks' and crystalline oxides' values were calculated beforehand in our DFT code, with the same PAW files. A threshold shift is the vacuum step of a blank, which is the same stack with a layer of HfO₂, less this stack's. The learned potential is poor for open 4f shells, so it melted Y in place of Ho, and only the DFT relaxation tells the two apart. There Ho is trivalent, with its 4f electrons held in the core, so their levels are left out of the gap.", "check_against_measurements": "This method missed its check: for six elements, differences between mean shifts were 0.32 V off, where 0.25 was allowed and predicting no change gives 0.44. That supports a large change's direction, and not its size. The other quantities are unchecked. No measured shift was compared for Ho. Measured with Ti alone, in other stacks: about +0.25 V for 1 nm of its oxide (Maeng et al., Applied Physics Letters 96, 082905, 2010).", "limits": "There is no silicon channel, gate metal or fixed charge, and the layer was put at the interface by hand. The potentials have no explicit long-range electrostatics. PET-MAD's energies favour large dipoles more than r²SCAN's do, so it probably exaggerates differences between layers. The slab's free faces can set its gap. The melt's height is fixed by an assumed volume for each oxide, which the added thickness mostly repeats.", "note": "This is one small glass. Its step scatters from glass to glass by 0.6 to 1.2 V, depending on the layer, so only the mean of many is a prediction. A state's shares are as our DFT code divides it among the atoms, and another division would give other shares.", "caution": "Some of these results are doubtful; see the notes after them.", "zero_of_the_shifts": "The blank only adds HfO₂ to HfO₂, which should shift nothing, yet its vacuum step lies 0.26 ± 0.05 V from that of the stack with no layer, for an unknown cause. So the zero of these shifts is unsure by about that much, and those from the blank were mostly more negative than the measured ones. This layer's mean shift is negative from the blank and positive from the stack with no layer, so the calculation doesn't show which way it moves a threshold.", "threshold_shift_of_all_cells_V": {"mean": -0.212, "standard_error": 0.063, "cells": 127, "mean_from_the_stack_with_no_layer": 0.057}, "r2SCAN": {"vacuum_step_hafnia_less_silica_eV": -1.76, "slab_gap_eV": 3.478, "highest_filled_state_shares": {"Si": 0.0, "O": 0.96, "Hf": 0.03, "Ho": 0.0, "Ti": 0.01}, "lowest_empty_state_shares": {"Si": 0.01, "O": 0.19, "Hf": 0.02, "Ho": 0.0, "Ti": 0.78}, "threshold_shift_V": 0.22, "largest_force_left_eV_per_angstrom": 0.056, "dopants": {"Ho": {"effective_coordination_number": 6.58, "oxygen_bond_angstrom": 2.334, "share_of_its_oxygens_on_Si": 0.07, "share_of_its_oxygens_on_Hf": 0.64}, "Ti": {"effective_coordination_number": 4.69, "oxygen_bond_angstrom": 1.887, "share_of_its_oxygens_on_Si": 0.35, "share_of_its_oxygens_on_Hf": 0.48}}, "Si_O_Si_bridges": 41, "oxygens_on_one_Si": 14, "O_O_bonds": 0}, "structure_from_the_learned_potentials": {"cell_angstrom": [10.5, 10.5, 30.0], "elements": "Si O Si O O O O Si Si Si O Si Si O O O O O Si O O O Si Si O O Si O O Si Si O Si O O O O O Si O O Si O O O O O Si Si O O O O Si Si O O O O O O Si Si O O O O Si O Si O O O Hf Hf O Hf Hf O Hf Hf O O O O O O O O O Hf Hf Hf O O O O O O O Hf Hf Hf Hf O O O O Hf O O O Hf O O Hf O O O O O Hf O O O O O Hf O O O O Hf O Hf Hf Hf Hf O O O O O Hf O O O O O O Ho Ti O Ti O Ti Ti Ti O O O Ti O O O Ho O", "tags": "11111001000011011001110101010110000100111000010100101100000111001011101122211121121121111122211112121112121211111212221211212212111211111211122111111111111111111111111", "positions_angstrom": [[6.524, 6.413, 10.195], [0.299, 8.38, 10.861], [1.362, 4.25, 10.946], [3.144, 1.013, 12.591], [7.047, 0.653, 9.777], [4.228, 0.771, 6.379], [3.615, 0.023, 8.734], [0.792, 6.961, 10.264], [8.544, 1.323, 6.495], [1.654, 8.799, 6.999], [7.317, 7.693, 6.476], [6.32, 3.353, 6.531], [9.698, 6.452, 16.911], [6.929, 3.189, 10.444], [10.498, 6.438, 8.92], [6.448, 7.885, 10.886], [9.576, 7.74, 13.398], [3.289, 8.769, 6.83], [4.272, 9.977, 7.349], [4.369, 7.337, 12.618], [0.502, 10.285, 12.668], [2.065, 7.34, 18.12], [1.027, 1.058, 6.21], [6.21, 2.048, 9.579], [3.034, 5.487, 8.396], [4.812, 1.73, 10.434], [7.544, 6.204, 7.119], [10.021, 5.127, 14.234], [8.376, 9.32, 8.359], [4.488, 0.773, 11.726], [7.187, 3.953, 11.843], [3.107, 3.1, 7.505], [0.102, 6.146, 7.341], [7.594, 2.522, 5.947], [7.888, 10.376, 6.079], [8.496, 3.396, 12.566], [9.104, 5.886, 6.812], [1.35, 9.315, 8.541], [0.418, 9.982, 11.084], [9.586, 0.118, 10.435], [0.506, 5.646, 11.178], [2.081, 4.222, 8.041], [1.308, 1.248, 7.816], [0.946, 4.78, 7.033], [2.177, 1.953, 5.432], [0.835, 3.22, 12.025], [8.712, 1.345, 8.14], [5.429, 8.424, 12.042], [7.343, 9.203, 7.079], [6.665, 4.953, 6.539], [5.943, 3.742, 12.94], [1.139, 9.95, 5.952], [4.678, 9.714, 11.388], [3.404, 5.857, 9.944], [8.544, 0.18, 9.263], [5.803, 9.532, 7.471], [6.145, 2.661, 8.01], [0.892, 7.412, 6.691], [7.179, 6.339, 8.698], [7.246, 5.496, 11.328], [1.284, 3.719, 9.388], [5.65, 2.5, 13.925], [2.012, 0.276, 8.927], [4.918, 3.121, 5.694], [2.423, 7.145, 10.176], [10.025, 1.533, 5.85], [1.63, 0.389, 10.467], [0.019, 6.639, 14.132], [2.944, 4.712, 11.014], [3.613, 2.255, 6.205], [4.977, 6.005, 10.011], [6.206, 8.952, 13.368], [2.152, 9.693, 22.719], [9.158, 8.021, 23.849], [0.419, 5.585, 22.241], [7.457, 3.653, 21.296], [9.179, 2.665, 21.647], [0.285, 3.911, 18.73], [9.167, 4.595, 22.746], [4.319, 3.846, 18.853], [5.483, 7.182, 19.913], [7.408, 6.776, 23.977], [8.245, 5.878, 16.518], [7.439, 1.174, 21.449], [5.656, 1.629, 23.423], [9.326, 7.574, 18.048], [5.711, 0.061, 18.345], [5.749, 5.055, 19.671], [8.846, 4.432, 18.864], [3.939, 1.041, 21.416], [3.899, 0.294, 23.256], [7.4, 0.293, 23.268], [5.655, 8.03, 23.842], [3.673, 6.328, 20.32], [3.896, 3.655, 21.09], [7.97, 9.483, 19.496], [2.224, 1.765, 19.773], [3.91, 9.216, 24.559], [2.528, 9.102, 14.083], [9.158, 1.625, 23.439], [0.611, 0.524, 19.348], [10.144, 3.28, 13.646], [3.97, 0.425, 19.402], [3.919, 5.588, 22.239], [2.322, 4.358, 18.677], [2.157, 1.629, 23.421], [7.538, 6.626, 20.331], [2.147, 7.122, 22.042], [7.185, 5.15, 18.121], [2.333, 10.003, 18.596], [0.738, 2.324, 17.535], [4.147, 8.871, 20.004], [2.151, 2.633, 21.628], [5.669, 4.602, 22.736], [6.264, 7.244, 18.075], [0.398, 0.291, 23.266], [5.649, 7.121, 22.037], [3.908, 6.774, 23.98], [5.879, 10.209, 15.797], [0.404, 9.211, 24.568], [2.314, 4.396, 15.849], [5.787, 1.631, 16.666], [7.398, 9.214, 24.568], [7.835, 1.019, 17.349], [2.168, 4.599, 22.738], [0.409, 6.77, 23.986], [5.609, 2.094, 19.759], [7.423, 5.586, 22.239], [0.432, 1.192, 21.478], [2.707, 0.47, 15.73], [8.353, 10.485, 13.051], [5.657, 9.694, 22.707], [2.37, 2.464, 16.227], [0.423, 3.713, 20.959], [9.286, 7.813, 20.054], [7.44, 0.91, 19.389], [5.702, 2.737, 21.705], [2.154, 8.025, 23.848], [3.042, 7.149, 15.764], [9.32, 1.794, 19.65], [0.39, 6.438, 20.303], [9.161, 7.118, 22.041], [9.152, 9.689, 22.722], [2.185, 7.887, 19.981], [0.424, 9.133, 20.215], [8.377, 9.765, 15.424], [3.937, 2.043, 17.684], [1.416, 2.2, 14.416], [10.343, 10.3, 17.64], [0.299, 10.236, 15.113], [7.184, 9.021, 17.285], [2.633, 5.712, 17.059], [4.319, 5.296, 17.467], [3.053, 7.439, 13.949], [6.267, 3.459, 17.528], [9.459, 0.743, 16.273], [9.594, 9.514, 13.842], [6.843, 10.42, 14.188], [1.504, 6.629, 13.509], [5.61, 1.143, 12.928], [4.523, 2.548, 15.095], [2.0, 0.489, 13.955], [0.325, 5.378, 17.363], [6.868, 1.903, 14.845], [0.016, 7.269, 15.705], [1.757, 9.049, 16.537], [9.507, 2.165, 15.241]]}, "structure_after_r2SCAN": {"cell_angstrom": [10.5, 10.5, 30.0], "elements": "Si O Si O O O O Si Si Si O Si Si O O O O O Si O O O Si Si O O Si O O Si Si O Si O O O O O Si O O Si O O O O O Si Si O O O O Si Si O O O O O O Si Si O O O O Si O Si O O O Hf Hf O Hf Hf O Hf Hf O O O O O O O O O Hf Hf Hf O O O O O O O Hf Hf Hf Hf O O O O Hf O O O Hf O O Hf O O O O O Hf O O O O O Hf O O O O Hf O Hf Hf Hf Hf O O O O O Hf O O O O O O Ho Ti O Ti O Ti Ti Ti O O O Ti O O O Ho O", "tags": "11111001000011011001110101010110000100111000010100101100000111001011101122211121121121111122211112121112121211111212221211212212111211111211122111111111111111111111111", "positions_angstrom": [[6.541, 6.548, 10.172], [0.31, 8.402, 10.858], [1.422, 4.285, 10.931], [3.236, 1.267, 12.526], [7.077, 0.697, 9.812], [4.228, 0.771, 6.379], [3.615, 0.023, 8.734], [0.802, 6.986, 10.253], [8.544, 1.323, 6.495], [1.654, 8.799, 6.999], [7.317, 7.693, 6.476], [6.32, 3.353, 6.531], [10.094, 6.85, 16.872], [7.099, 3.258, 10.415], [10.498, 6.438, 8.92], [6.543, 8.049, 10.809], [9.677, 7.942, 13.418], [3.289, 8.769, 6.83], [4.272, 9.977, 7.349], [4.62, 7.547, 12.661], [0.654, 10.343, 12.637], [2.477, 7.757, 18.078], [1.027, 1.058, 6.21], [6.304, 2.128, 9.582], [3.034, 5.487, 8.396], [4.898, 1.886, 10.423], [7.544, 6.204, 7.119], [10.352, 5.392, 14.235], [8.376, 9.32, 8.359], [4.595, 0.96, 11.728], [7.326, 4.116, 11.771], [3.107, 3.1, 7.505], [0.102, 6.146, 7.341], [7.594, 2.522, 5.947], [7.888, 10.376, 6.079], [8.642, 3.681, 12.562], [9.104, 5.886, 6.812], [1.35, 9.315, 8.541], [0.453, 10.003, 11.069], [9.604, 0.116, 10.428], [0.557, 5.673, 11.19], [2.081, 4.222, 8.041], [1.308, 1.248, 7.816], [0.946, 4.78, 7.033], [2.177, 1.953, 5.432], [0.928, 3.246, 12.016], [8.712, 1.345, 8.14], [5.624, 8.643, 12.02], [7.343, 9.203, 7.079], [6.665, 4.953, 6.539], [6.061, 3.928, 12.835], [1.139, 9.95, 5.952], [4.787, 9.899, 11.416], [3.426, 5.917, 9.919], [8.544, 0.18, 9.263], [5.803, 9.532, 7.471], [6.145, 2.661, 8.01], [0.892, 7.412, 6.691], [7.179, 6.339, 8.698], [7.311, 5.65, 11.271], [1.305, 3.726, 9.394], [5.815, 2.732, 13.864], [2.012, 0.276, 8.927], [4.918, 3.121, 5.694], [2.428, 7.188, 10.14], [10.025, 1.533, 5.85], [1.652, 0.422, 10.458], [0.258, 6.927, 14.082], [2.997, 4.764, 10.992], [3.613, 2.255, 6.205], [4.984, 6.168, 10.02], [6.483, 9.217, 13.279], [2.602, 10.139, 22.66], [9.608, 8.468, 23.79], [0.869, 6.031, 22.182], [7.904, 4.094, 21.251], [9.618, 3.101, 21.593], [0.699, 4.34, 18.704], [9.618, 5.042, 22.688], [4.719, 4.252, 18.802], [5.929, 7.58, 19.854], [7.859, 7.223, 23.918], [8.665, 6.244, 16.462], [7.881, 1.616, 21.394], [6.106, 2.076, 23.364], [9.742, 7.987, 17.99], [6.108, 0.467, 18.312], [6.182, 5.456, 19.594], [9.24, 4.827, 18.807], [4.396, 1.471, 21.362], [4.349, 0.74, 23.197], [7.85, 0.74, 23.209], [6.106, 8.476, 23.784], [4.115, 6.753, 20.261], [4.341, 4.089, 21.04], [8.35, 9.883, 19.453], [2.669, 2.185, 19.741], [4.361, 9.662, 24.5], [2.798, 9.437, 14.076], [9.609, 2.072, 23.38], [1.045, 0.97, 19.277], [10.297, 3.549, 13.635], [4.377, 0.838, 19.358], [4.369, 6.034, 22.18], [2.737, 4.793, 18.68], [2.608, 2.076, 23.362], [7.975, 7.047, 20.289], [2.597, 7.569, 21.984], [7.586, 5.509, 18.026], [2.744, 10.404, 18.554], [1.183, 2.74, 17.559], [4.59, 9.288, 19.944], [2.596, 3.076, 21.579], [6.119, 5.048, 22.677], [6.686, 7.604, 18.014], [0.848, 0.738, 23.207], [6.099, 7.568, 21.978], [4.358, 7.221, 23.921], [6.167, 10.529, 15.794], [0.854, 9.658, 24.509], [2.683, 4.762, 15.829], [6.136, 1.994, 16.635], [7.848, 9.661, 24.509], [8.181, 1.365, 17.295], [2.618, 5.046, 22.679], [0.859, 7.217, 23.927], [6.05, 2.523, 19.699], [7.874, 6.032, 22.18], [0.869, 1.629, 21.419], [2.939, 0.801, 15.677], [8.595, 10.811, 13.096], [6.108, 10.141, 22.648], [2.722, 2.818, 16.141], [0.862, 4.146, 20.912], [9.719, 8.239, 19.994], [7.862, 1.318, 19.342], [6.153, 3.18, 21.645], [2.605, 8.471, 23.789], [3.317, 7.491, 15.71], [9.74, 2.208, 19.589], [0.822, 6.859, 20.248], [9.611, 7.565, 21.982], [9.602, 10.135, 22.663], [2.628, 8.332, 19.916], [0.841, 9.563, 20.141], [8.641, 10.026, 15.444], [4.311, 2.41, 17.648], [1.63, 2.52, 14.425], [10.764, 10.707, 17.575], [0.543, 10.515, 15.048], [7.493, 9.428, 17.276], [3.008, 6.077, 17.029], [4.713, 5.684, 17.405], [3.264, 7.755, 13.907], [6.654, 3.824, 17.432], [9.761, 1.012, 16.218], [9.778, 9.721, 13.856], [7.053, 10.692, 14.146], [1.7, 7.018, 13.376], [5.721, 1.332, 12.937], [4.748, 2.842, 15.076], [2.136, 0.774, 13.931], [0.74, 5.798, 17.336], [7.084, 2.191, 14.748], [0.372, 7.628, 15.624], [2.084, 9.402, 16.49], [9.722, 2.478, 15.252]]}, "notes_on_the_results": {"known_limit": "Where our DFT code holds a lanthanide's 4f shell in the core, it uses pslibrary's PAW files with an added f projector. That projector was set by agreement with VASP, so a repeat in VASP isn't wholly independent. "}, "run_times": ["melt and quench of 2 cells with the learned potential PET-MAD, 64 runs (167 atoms): 1,998 to 6,622 s each on 4 vCPUs (AMD EPYC, Intel Xeon).", "r²SCAN relaxation in our DFT code, 128 runs (167 atoms): 124 to 1,223 s each on 16 vCPUs (AMD EPYC, Intel Xeon).", "HSE06 single point in our DFT code, 4 runs (167 atoms): 518 to 1,206 s each on 16 vCPUs (AMD EPYC, Intel Xeon)."]}